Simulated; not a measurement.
{"formula": "Pd9Ag2Au", "space_group": "P4/mmm", "property": "Mössbauer parameters", "of": {"nucleus": "197Au"}, "method": {"name": "r²SCAN", "program": "dft", "known_error": "Those of linear gold(I) were 11 to 38% too small, and those of square-planar gold(III) up to 1.9 mm/s off, most of all where the measured one is near zero. These runs use the DFT code's usual PAW data, as the ground state did."}, "notes": ["The hyperfine field rests on the calculated magnetic order, leaves out its orbital and dipolar parts, which can be as large, and isn't given as a value. It has hardly been tested at this nucleus, and may be several times off.", "Spin–orbit coupling is left out, which can move the gradients at and beside Au. In our tests it moved some heavy elements' by next to nothing, and Bi's in Bi₂Se₃ by over half.", "The gradients are those of the magnetic state, whose order, uneven filling of the orbitals or slight distortion can give a site a gradient or an asymmetry that the structure's symmetry forbids.", "The remaining notes are on the crystal's structure and ground state.", "r²SCAN can give a metal moments that are too large, or that the real one lacks, and can choose the wrong order."], "caution": "Some of these results are doubtful; see the notes after them.", "structure": {"cell": {"a": 3.96, "c": 11.855}, "sites": [["Pd", "1a", 0, 0, 0], ["Pd", "2e", 0, 0.5, 0.5], ["Pd", "2g", 0, 0, 0.3338], ["Pd", "4i", 0, 0.5, 0.1674], ["Ag", "2h", 0.5, 0.5, 0.3338], ["Au", "1c", 0.5, 0.5, 0]], "relaxed_in": "r²SCAN", "starting_structure": "a calculated one from the Alexandria database"}, "values": {"sites": {"Au": {"isomer_shift_mm_per_s": null, "quadrupole_splitting_mm_per_s": -0.04, "contact_hyperfine_field_T": null}}}, "ground_state": {"method": "r²SCAN", "program": "dft", "energy_above_hull_meV_per_atom": 10, "magnetic_order": "ferromagnetic", "kind_of_order_is_decided_in_this_method": false}, "notes_on_the_results": {"notes": ["The parameters are for atoms at rest. Velocities are for the γ ray of 77.3 keV. The splitting has the sign of eQVzz, for the ground level's tabulated quadrupole moment Q of +547 mb (Stone, IAEA, INDC(NDS)-0833, 2021).", "At Au the isomer shift comes out as +0.92 mm/s.", "At Au, a coarser mesh of k-points changes the quadrupole splitting by 0.02 mm/s.", "So its gradient, in 10²¹ V/m², isn't given as a value: Vzz = −0.37 along c and η = 0.", "At Au the calculation gives a contact hyperfine field of zero.", "By Löwdin's projections in the DFT code, Au's d orbitals hold 9.72 electrons, and dxy + dx²−y² − (dxz + dyz)/2 − dz² is 0.00, with z along the axis of Vzz. These counts move charge from anions to cations, so they compare only between sites with like neighbours, and to about 0.03 electron. A positive imbalance makes Vzz more positive, but uneven p orbitals, which aren't counted, often outweigh it.", "The isomer shift is against a source in Pt, from the density at the nucleus by a straight line that is fitted to the measured shifts of 12 sites. It misses those by nearly a fifth of their range, so the shift isn't given as a value."]}, "run_times": {"this_property": ["r²SCAN single point with electric field gradients (12 atoms, 1,014 k-points, spin-polarised): 60 s on 16 vCPUs (Intel Xeon).", "r²SCAN single point with electric field gradients on a coarser k-mesh as a check (12 atoms, 486 k-points, spin-polarised): 3.8 min on 4 vCPUs (Intel Xeon).", "r²SCAN single point (12 atoms, 486 k-points, spin-polarised): 44 s on 16 vCPUs (AMD EPYC).", "Together these used 43 vCPU-minutes."]}}